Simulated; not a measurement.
{"formula": "HgInBF4", "space_group": "C2/m", "property": "relaxed structure and formation energy", "method": {"name": "r²SCAN+rVV10", "program": "our DFT code", "known_error": "On layered crystals in our tests, it missed measured formation enthalpies by 0.08 eV per atom and volumes by 1.9% on average; but in 131 F-rich crystals, r²SCAN+rVV10, mostly without a U, made every volume smaller than the measured one, by 6% on average. Its competing phases and elements may have used any of our builds. Put on one zero, their energies agreed within 0.13 meV per atom in nine of ten, but about one magnetic run in fifty ended in another state."}, "notes": ["The values with spin–orbit coupling rest on a further run, with no atom moved. All the others leave it out. In our tests on six compounds, our DFT code and VASP differed by 0.01 eV per atom on average in the coupling's effect on the formation energy.", "The hull is built from a list of measured and predicted phases of these elements, in the same method. Most of those were relaxed by a learned potential and then loosely by DFT, which in a few left the potential's cell as it was.", "A label such as F1 counts that element's sites, in the structure's order.", "Our list of phases has no other structure of this formula, so none was compared."], "caution": "Some of these results are doubtful; see the notes after them.", "values": {"formation_energy_eV_per_atom": -2.305, "energy_above_hull_meV_per_atom": 43, "cohesive_energy_eV_per_atom": 4.2, "band_gap_eV": 0.92, "gap_is_direct": false, "least_direct_gap_eV": 1.0, "density_g_per_cm3": 5.78, "volume_Å3_per_atom": 16.5, "magnetic_order": "none", "formation_energy_with_spin_orbit_eV_per_atom": -2.294, "band_gap_with_spin_orbit_eV": 0.84, "least_direct_gap_with_spin_orbit_eV": 0.94, "dimensions_of_bonding": 3, "is_polar": false, "nearest_neighbours_Å": {"B–F": 1.4, "In–F": 2.61, "Hg–Hg": 3.02}, "neighbours": {"Hg": "1 Hg at 3.02 Å and 3 In (2 at 3.22 and 1 at 3.32 Å)", "In": "5 F at 2.61 to 3.04 Å and 3 Hg (2 at 3.22 and 1 at 3.32 Å) [4 more F at 3.47 to 3.53 Å]", "B": "4 F (3 at 1.40 and 1 at 1.41 Å)", "F1": "1 B at 1.41 Å and 1 In at 2.61 Å (B–F–In 105°)", "F2": "1 B at 1.40 Å and 2 In at 2.78 and 3.04 Å", "F3": "1 B at 1.40 Å and 1 In at 2.64 Å (B–F–In 126°)"}, "shortest_distances_of_other_pairs_Å": {"In–B": 3.28, "In–In": 3.88}, "lowest_mixture_of_other_formulas": [{"formula": "InBF4", "space_group": "Pnma", "share_of_atoms": 0.857, "formation_energy_eV_per_atom": -2.739, "structure_is_from": "the Materials Project"}, {"formula": "Hg", "share_of_atoms": 0.143}], "energy_above_that_mixture_meV_per_atom": 43}, "structure": {"cell": {"a": 12.844, "b": 5.621, "c": 7.108, "beta": 115.8}, "sites": [["Hg", "4i", 0.0744, 0, 0.2334], ["In", "4i", 0.2934, 0, 0.7081], ["B", "4i", 0.3625, 0, 0.2097], ["F", "4i", 0.2525, 0, 0.037], ["F", "4i", 0.4454, 0, 0.1311], ["F", "8j", 0.1254, 0.2966, 0.6692]], "relaxed_in": "r²SCAN+rVV10", "before_relaxation": {"source": "a calculated one from the Alexandria database", "space_group": "C2/m", "cell": {"a": 12.949, "b": 6.302, "c": 7.288, "beta": 111.86}, "sites": [["Hg", "4i", 0.0623, 0, 0.2483], ["In", "4i", 0.3125, 0, 0.7257], ["B", "4i", 0.3492, 0, 0.2146], ["F", "4i", 0.2509, 0, 0.0405], ["F", "4i", 0.442, 0, 0.1546], ["F", "8j", 0.1486, 0.3167, 0.6713]]}}, "notes_on_the_results": {"notes": ["DFT reaches this structure both by itself and after a learned potential has taken the relaxation's first steps. No distortion of lower symmetry was looked for, except any that an order of spins or orbitals brings, so the crystal may be unstable against one.", "Through its 5 F, In shares edges with 1 In and 1 B, and corners with 3 B. Through its 4 F, B shares an edge with 1 In, and corners with 3 In. That count leaves out Hg.", "The crystal's strongest bonds, judged by their lengths, formed layers before its relaxation, and now form a three-dimensional network. A bond that joins them, Hg–In, has shortened from 3.77 to 3.32 Å.", "The formation energy is relative to solid Hg, fcc In, α-rhombohedral B and F₂ molecules.", "No moments survive from a start with parallel spins.", "The band gap is indirect, from the zone-boundary point k = (0, 0, 0.5) to a point near k = (1, 0.3, −0.5). The least direct gap lies at the zone-boundary point k = (0, 0, 0.5). Here k is in the reciprocal axes of the conventional cell.", "At its size, the gap in r²SCAN+rVV10 is typically 20 to 40% too narrow, by our tests, and can be under half the real one."]}, "run_times": {"relaxation_and_ground_state": ["The learned potential PET-MAD, first guess at the structure, which DFT may not use (14 atoms): 12 s on 4 vCPUs (AMD EPYC).", "Our DFT code, r²SCAN+rVV10 single point, 3 runs (14 atoms): from 14 s (30 k-points) to 22 s (48 k-points, spin-polarised) on 4 vCPUs (Intel Xeon), summing to 51 s.", "Our DFT code, r²SCAN+rVV10 relaxation, 4 runs (14 atoms): from 5 s (36 k-points, 2 steps) to 20 s (48 k-points, 10 steps) on 16 vCPUs (Intel Xeon), summing to 49 s.", "Our DFT code, r²SCAN+rVV10 single point with band energies, 2 runs (14 atoms, 48 k-points): 11 s (bands at 31 k-points) and 15 s (bands at 93 k-points) on 16 vCPUs (Intel Xeon).", "Our DFT code, r²SCAN+rVV10+SOC single point with band energies (14 atoms, 30 k-points, bands at 11 k-points): 16 s on 16 vCPUs (Intel Xeon).", "Together these used 28 vCPU-minutes."]}}